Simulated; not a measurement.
{"formula": "V6(P3O10)(P2O7)2", "space_group": "P2_1/m", "property": "magnetic ground state among collinear orders", "method": {"name": "r²SCAN+U (U = 1 eV on V)", "program": "dft", "known_error": "On oxides and halides with a U in our tests, it told rightly whether a magnet has a net moment or is an antiferromagnet in 158 of 184, missed measured ordered moments by 0.3 μB on average, and gave an order to 10 of 11 that really have none. Its competing phases and elements may have used any of our builds. Put on one zero, their energies agreed within 0.13 meV per atom in nine of ten, but about one magnetic run in fifty ended in another state."}, "notes": ["The moments are spins alone, and a site's is that within a sphere whose radius is about 0.4 of its atom's shortest bond.", "A label such as V1 counts that element's sites, in the structure's order."], "caution": "Some of these results are doubtful; see the notes after them.", "values": {"magnetic_order": "antiferromagnetic", "kind_of_order_is_decided_in_this_method": false, "net_moment_μB_per_formula_unit": 0.0, "site_moments_μB": {"V1": [2.03, -2.03], "V2": [2.26, -2.26], "V3": [2.15, -2.15]}, "list_of_orders": [{"order": "the ground state's order (spins opposed in all of the V2–V3 pairs at 3.14 Å, none of the V1–V1 pairs at 3.38 Å, all of the V2–V3 pairs at 3.42 Å and all of the V2–V2 pairs at 3.63 Å)", "energy_meV_per_magnetic_atom": -2.8}, {"order": "spins opposed in all of the V2–V3 pairs at 3.14 Å, none of the V1–V1 pairs at 3.38 Å, all of the V2–V3 pairs at 3.42 Å and none of the V2–V2 pairs at 3.63 Å", "energy_meV_per_magnetic_atom": -2.5}, {"order": "spins opposed in all of the V2–V3 pairs at 3.14 Å, all of the V1–V1 pairs at 3.38 Å, all of the V2–V3 pairs at 3.42 Å and all of the V2–V2 pairs at 3.63 Å", "energy_meV_per_magnetic_atom": -2.3}, {"order": "parallel spins", "energy_meV_per_magnetic_atom": 0}]}, "structure": {"cell": {"a": 5.235, "b": 26.477, "c": 6.502, "beta": 106.69}, "sites": [["V", "4f", 0.1058, 0.1861, 0.27], ["V", "4f", 0.1762, 0.047, 0.689], ["V", "4f", 0.2063, 0.5991, 0.0903], ["P", "2e", 0.535, 0.25, 0.0866], ["P", "4f", 0.2387, 0.1684, 0.7992], ["P", "4f", 0.2904, 0.0231, 0.2016], ["P", "4f", 0.3346, 0.6082, 0.6242], ["O", "2e", 0.3447, 0.25, 0.2237], ["O", "2e", 0.8301, 0.25, 0.201], ["O", "4f", 0.0506, 0.1649, 0.9423], ["O", "4f", 0.1184, 0.1932, 0.5877], ["O", "4f", 0.1294, 0.0504, 0.9994], ["O", "4f", 0.1366, 0.0204, 0.367], ["O", "4f", 0.1608, 0.5962, 0.3977], ["O", "4f", 0.1625, 0.624, 0.7678], ["O", "4f", 0.3851, 0.1188, 0.7902], ["O", "4f", 0.4045, 0.5277, 0.1599], ["O", "4f", 0.44, 0.5535, 0.71], ["O", "4f", 0.4363, 0.1424, 0.363], ["O", "4f", 0.4862, 0.2029, 0.9361]], "relaxed_in": "r²SCAN+U (U = 1 eV on V)", "starting_structure": "a calculated one from the Materials Project"}, "ground_state": {"method": "r²SCAN+U", "program": "dft", "energy_above_hull_meV_per_atom": 31}, "notes_on_the_results": {"notes": ["By their coarse meshes of k-points, the list's energies can be several meV off.", "The magnetic order is undecided, since the lowest states are too close to rank with confidence. One of them has a net moment of 5.0 μB per formula unit, and the values are for another. Spins are opposed in all of the V2–V3 pairs at 3.10 Å and in none of the V1–V3 pairs at 3.36 Å. The spins form alternating (001) layers, 1.1 to 2.6 Å apart.", "This is the lowest state found from 60 collinear starts. The list's distances and energies, per V, are from rougher runs with fewer k-points, on the structure relaxed from parallel spins. With the two compared states relaxed and with the full k-points, this state lies 5.5 meV per V below parallel spins. The list leaves out further states, from −2.2 up.", "The electrons with a U may settle in several states, and this is the lowest that a search found in this cell.", "The ground state's Fermi level lies about 0.1 eV below a gap of about 2.8 eV, with 2 holes between them for every 74 atoms. A functional without exact exchange, or a high symmetry, can spread out a carrier that the real crystal traps.", "The crystal comes out as a metal with its U, which suits insulators: a U favours moments, and an order of charges or orbitals that would open a gap can be missed."]}}